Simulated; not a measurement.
{"formula": "Ag2P2O5F2", "space_group": "C2/c", "property": "Seebeck coefficient against doping and temperature", "of": {"carriers": "holes"}, "method": {"name": "Boltzmann equation at a constant relaxation time, on HSE06's bands with spin–orbit coupling, as our own script fitted them to its levels and r²SCAN's", "program": "The DFT code and BoltzTraP2 26.3.1", "known_error": "In our only tests with gaps over 1 eV in r²SCAN, on three oxides and TiCoSb, whose gaps reach 2.2 eV, it fell short of all 14 measured coefficients, typically by a third."}, "notes": ["BoltzTraP2 interpolated the bands from 135 k-points that symmetry leaves distinct, and misses further points near the edges by about 1 meV.", "Each mass is that of one parabolic band with as many holes and the same conductivity or Seebeck coefficient.", "While one sign of carrier conducts, the coefficient depends on how the relaxation time changes with energy, and not on its length. The second set of values has scattering in proportion to the density of states, which in doped crystals missed measurements by more, nearly always falling short, and sometimes had the wrong sign.", "Doping only moves the Fermi level in the static crystal's bands, which is crude at 10²¹ per cm³. Phonon drag and polarons are left out, and whether the crystal can be so doped or so heated isn't calculated.", "The remaining notes are on the crystal's structure and ground state.", "r²SCAN+rVV10 puts Cu's and Ag's filled d levels too high, so such a compound's gap is typically 0.8 to 1.5 eV too narrow, and can close."], "caution": "Some of these results are doubtful; see the notes after them.", "structure": {"cell": {"a": 11.863, "b": 7.425, "c": 6.522, "beta": 90.94}, "sites": [["Ag", "8f", 0.1389, 0.1289, 0.3741], ["P", "8f", 0.1043, 0.2924, 0.8688], ["O", "4e", 0, 0.6158, 0.25], ["O", "8f", 0.0628, 0.177, 0.0388], ["O", "8f", 0.1864, 0.2136, 0.7233], ["F", "8f", 0.1559, 0.4684, 0.9595]], "relaxed_in": "r²SCAN+rVV10", "starting_structure": "a guess, made by putting other elements into another crystal's structure, and relaxing or resizing it with learned potentials"}, "values": {"net_doping_per_cm3": [1e+18, 1e+19, 1e+20, 1e+21], "seebeck_coefficient_microvolt_per_K": {"300 K": [715, 516, 319, 132], "600 K": [787, 588, 390, 196], "900 K": [824, 625, 427, 230]}, "seebeck_coefficient_with_scattering_by_density_of_states_microvolt_per_K": {"300 K": [663, 465, 270, 96], "600 K": [747, 549, 351, 159], "900 K": [793, 594, 396, 200]}, "seebeck_coefficient_by_axis_microvolt_per_K": {"best conducting": {"300 K": [720, 522, 325, 136], "600 K": [788, 589, 391, 195], "900 K": [821, 623, 424, 226]}, "second": {"300 K": [691, 493, 296, 114], "600 K": [790, 591, 394, 207], "900 K": [842, 644, 446, 252]}, "third": {"300 K": [691, 493, 295, 100], "600 K": [762, 564, 366, 172], "900 K": [810, 612, 414, 219]}}, "conductivity_over_relaxation_time_1e18_per_ohm_m_s": {"300 K": [0.0057, 0.057, 0.56, 4.8], "600 K": [0.0038, 0.038, 0.37, 3.4], "900 K": [0.0027, 0.027, 0.27, 2.5]}, "conductivity_over_relaxation_time_by_axis_1e18_per_ohm_m_s": {"best conducting": {"300 K": [0.014, 0.14, 1.4, 12], "600 K": [0.0094, 0.093, 0.93, 8.4], "900 K": [0.0068, 0.068, 0.67, 6.2]}, "second": {"300 K": [0.0025, 0.024, 0.24, 1.7], "600 K": [0.0015, 0.015, 0.14, 1.3], "900 K": [0.0011, 0.011, 0.11, 1.1]}, "third": {"300 K": [0.00093, 0.0092, 0.09, 0.68], "600 K": [0.0005, 0.005, 0.049, 0.41], "900 K": [0.00033, 0.0033, 0.033, 0.29]}}, "fermi_level_below_the_valence_band_top_eV": {"300 K": [-0.16, -0.1, -0.04, 0.04], "600 K": [-0.37, -0.25, -0.13, 0.0], "900 K": [-0.61, -0.43, -0.25, -0.06]}, "conductivity_mass_in_electron_masses": {"300 K": [5.0, 5.0, 5.0, 5.9], "600 K": [7.5, 7.5, 7.5, 8.4], "900 K": [10, 10, 10, 11]}, "seebeck_mass_in_electron_masses": {"300 K": [5.5, 5.5, 5.5, 5.1], "600 K": [4.8, 4.8, 4.8, 4.6], "900 K": [4.3, 4.3, 4.3, 4.1]}, "highest_power_factor_over_relaxation_time_1e10_W_per_m_K2_s": {"300 K": 9.1, "600 K": 13, "900 K": 13}, "doping_at_that_power_factor_per_cm3": {"300 K": 6e+20, "600 K": 1e+21, "900 K": 1e+21}, "seebeck_coefficient_at_that_power_factor_microvolt_per_K": {"300 K": 174, "600 K": 196, "900 K": 230}, "gap_of_these_bands_eV": 3.89}, "ground_state": {"method": "r²SCAN+rVV10", "program": "dft", "energy_above_hull_meV_per_atom": 2, "magnetic_order": "none"}, "notes_on_the_results": {"notes": ["The bands are r²SCAN's, corrected by a fit to HSE06's own levels at 38 k-points. Near the edges the fit misses a point that is left out of it by about 1 meV, on average.", "The bands have a gap of 3.89 eV, against a gap of 2.49 eV in r²SCAN with spin–orbit coupling.", "Within 0.3 eV of their top, the valence bands have maxima at Γ (one valley), at the zone-boundary point k = (0.5, 0.5, 0) (one valley, 0.13 eV lower) and at the zone-boundary point k = (1, 0, 0) (one valley, 0.24 eV lower). Here k is in the reciprocal axes of the conventional cell. Valleys with a barrier of under 15 meV between them count as one.", "The values without an axis are for grains of all orientations side by side. In so low a symmetry the axes are the conductivity's principal ones, which are found anew at each doping and temperature. It can conduct under 5% as well along the third as it does at best, so the coefficient there is of little use.", "The highest power factor is sought among the dopings of 10¹⁷ to 10²¹ per cm³ that give the coefficient the carriers' own sign, and leave the Fermi level within 0.5 eV of the gap. At 600 and 900 K it is still rising at one of those limits."]}, "run_times": {"this_property": ["r²SCAN single point (22 atoms, 30 k-points): 13 s on 4 vCPUs (AMD EPYC).", "r²SCAN single point (22 atoms, 144 k-points): 11 s on 16 vCPUs (AMD EPYC).", "r²SCAN single point with band energies (22 atoms, 30 k-points, bands at 77 k-points): 8 s on 16 vCPUs (AMD EPYC).", "r²SCAN single point with band energies (22 atoms, 30 k-points, bands at 5 k-points): 9 s on 4 vCPUs (AMD EPYC).", "r²SCAN+SOC single point with band energies, 4 runs (22 atoms, 30 k-points): from 24 s (bands at 8 k-points) to 65 s (bands at 75 k-points) on 16 vCPUs, summing to 2.7 min.", "Gaussian-process model of a hybrid's correction to the bands, 3 runs: 1 to 2 s each on 4 vCPUs, summing to 5 s.", "HSE06+SOC single point with band energies, 4 runs (22 atoms, 18 k-points, light settings): from 45 s (bands at 6 k-points) to 2.1 min (bands at 9 k-points) on 32 vCPUs, summing to 5.4 min.", "BoltzTraP2, band interpolation and Boltzmann transport (22 atoms, 13 bands, 135 irreducible k-points): 5 s on 4 vCPUs (Intel Xeon).", "BoltzTraP2, band interpolation and search for valleys (22 atoms, 13 bands, 135 irreducible k-points): 2 s on 4 vCPUs (Intel Xeon).", "Together these used 3.7 vCPU-hours."]}}